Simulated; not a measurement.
{"film": "NiSi2", "face": "NiSi₂(111)", "precursor": "Ni(PF3)4", "co_reactants": ["SiH4", "H2"], "about": "A calculated cycle of thermal atomic layer deposition (ALD), in growth on one face of the film itself, so it says nothing of nucleation on another material. Its values are calculated, and use a measurement only where they say so. The precursor and the process may never have been tried, and volatility wasn't calculated. * marks an adsorbed species, (g) a gas and (s) a solid. Formulas show which atoms are joined, and no multiple bonds.", "caveat": "In rev-vdW-DF2's tests of this slab with Cl, CO and an adatom, a finer k-mesh than the energies' moved an energy of adsorption by up to 0.02 eV (2.5%), a wider cell (where the site was the same) by 0.009 eV (1.1%), and more held layers by 0.01 eV (1.2%), where the percentages are of those energies' mean size.", "series": ["Thermal ALD on NiSi₂(111) with SiH4 and then H2, in which the metal's precursor changes", "Thermal ALD on NiSi₂(111) from Ni(PF3)4, in which the co-reactant changes", "Thermal ALD from Ni(PF3)4 and SiH4 and then H2, in which the film or its face changes"], "conditions": "Ni(PF3)4 at 10 Pa for 2 s, then SiH4 at 100 Pa for 10 s, then H2 at 100 Pa for 10 s, each followed by 5 s in vacuum.", "method": {"slab": "The slab was cut from the crystal at rev-vdW-DF2's lattice (a = 5.437 Å), and is 10.9 Å thick, with its lowest 50% of atoms held and Si outermost. In rev-vdW-DF2 it had the lowest surface energy of 18 endings of 9 low-index faces that aren't polar, each in its smallest cell, at chemical potentials midway between those of the film's equilibria with its two neighbouring solids.", "dft": "Plane-wave PAW DFT in our DFT code. Each adsorbed fragment and each step was calculated alone on a slab about 11 to 14 Å wide. Learned potentials proposed poses and paths, and rev-vdW-DF2 gave the structures and the adsorbates' harmonic vibrations. r²SCAN+rVV10, optB88-vdW and RPBE are single points on those. optB88-vdW is close kin to rev-vdW-DF2, so their agreement shows little. RPBE has no dispersion, and can leave a molecule unbound on those structures, which acts as a false barrier to its landing, so its kinetics means little for bulky precursors.", "network": "The steps were listed by rule: the loss of each ligand, the scissions of small fragments, chosen transfers of H and of ligands, and the ways to volatile products. A step outside that list may be faster. A metal complex or silane that any of our cycles doses is taken only in the pose in which it lands, even where a step makes it on the face. Some have a form that is lower by 0.2 to about 2 eV, so such a step can be far too slow.", "rates": "Harmonic transition-state theory, on the adsorbates' own modes less a saddle's lowest, with those under 50 cm⁻¹ raised to that, and ideal gases with their full entropy. There's no tunnelling, and equivalent paths count once. Diffusion and a molecule's landing in its adsorbed state are assumed to have no barrier. An atom joins or leaves a solid, with no barrier, as a bare adatom. On a flat face a lone one usually lies well above the solid, so the last ligand may leave more easily at a real step or island. A metal atom can also do so with one of the face's O, as at a kink, and in a further run with one halogen. Either can give etching, which may or may not be real. Where DFT's layers of a compound film's own elements, or of Al or Zn, gather into islands, atoms also pass straight between those and the solids, which can speed etching as well as growth, though a step's values are a lone adatom's. Other atoms first have to leave theirs.", "simulation": "Our own mean-field rate equations, with 15 sites a nm² and nothing fitted to measurements, ran from the clean face for up to 100 cycles. Residues can go on building up for thousands, so even a growth that isn't marked as still changing may later fall, or stop. By-products never return, one with a metal, Si or B but no C or H leaves no faster than its vapour pressure in that functional allows (where it isn't also a reactant, and the calculated solids and 100 Pa of O2 can make it up; RPBE's is often many powers of ten above the others', and can give false etching), and the face keeps its structure. In a cycle, residues stay on top and block the face, and a solid that their chemical potentials favour is only noted. The precursor was also run by itself, on the steps that all its cycles on this face share, and once more with its metal's carbides, nitrides, oxides and phosphides free to grow and one atomic layer of the film within reach. Any carbon of its own can also become graphite, with no barrier, in a third such run, and in no other. In those three its own O, and its N except on a nitride, are crowded as its other fragments are. No other solid has a surface of its own, so the model can miss the growth of an oxide that ends a real window. The cycles ended sooner only where they repeated exactly, or were very slow to integrate. Any others are marked as still changing if their deposit varied by over 5% plus 0.005 atoms a nm² in the last 30, unless they swing. A swing's mean can depend on the time steps. The metal and each calculated compound of the film's two elements can grow, with no barrier to nucleation or to mixing, though a bare metal atom reaches a compound only through its pure solid, and one atomic layer of the earlier film can react in each cycle, or in the whole of a reactant's run by itself. Many windows rest on that depth. Si or B that nothing takes up stays adsorbed, so its dose limits itself by assumption. Bare foreign adatoms that are under 1e-20 a site name no solid, unless the face also holds islands of them, or bare carbon chains.", "crowding": "A fragment's binding weakens as in DFT's layers of it, or of one with the same two or more atoms other than H, and steeply beyond the densest, which a small cell can make too sharp for a large ligand. Any other, and NH3, is raised by the layer's spreading pressure times its van der Waals footprint, and if it's volatile by at most its binding. Any attraction in DFT's layers is left out, unless single atoms gather into islands. A gas with a calculated vapour pressure counts as volatile above 1e-4 Pa, a sharp switch that can itself start or stop the growth. Only this cycle's own layers lend their curves, so another cycle on this face may crowd the same fragment differently. A molecule that may lie on top of the layer takes almost no room, so one that evaporates slowly can pile up past a layer. A metal complex's saddle is raised as its reactants are, and any other by the mean of its two sides. There are no hydrogen bonds between unlike species, so NH3 and H2O are hindered too much. In 5678 of our rev-vdW-DF2 calculations of a fragment or a saddle in a layer of another, made after this rule was chosen, the mean rise was 0.52 eV, and 0.80 eV by this rule, whose mean error was 0.50 eV (77% of the rises' mean size). 40% of those layers were of O, CO, Cl or F, and 75% on pure metals. A full layer can jam, since a step's products need their whole size in it, which can give a false lack of growth. Growth can be very sensitive to those sizes: making one residue 7% smaller cut one cycle's a hundredfold, and giving fragments that differ only in H their own sizes, in place of one, moved some onsets by over 200 K, in several functionals alike. The model also assumes that H crowds only H, that bare metal atoms crowd only each other, that a co-reactant's own O, N, halogen, Si, B, Al or Zn species crowd only each other (but for O beside a halide or oxide precursor), and that all the rest crowd each other. In DFT's layers those groups do crowd each other. The assumption stands in for a real layer's defects and for reactions on top of it, so the groups' amounts can add up to more than a real face holds. One further run has a single group."}, "checks_against_measurements": ["This model missed our pass mark against published processes (70% of each outcome right, and temperatures within 50 K, better than guessing their median and 75% in order). So did an earlier version, whose cases guided its changes. It ran at its own doses, on flat faces, and is fitted to no case, but wasn't built blind to any. Growth counted, self-limited or not, at any temperature that the paper tried, unless one foreign solid stayed favoured. The figures are rev-vdW-DF2's. Its new cases are too few for a pass. Of 6 processes that grew the metal, it grew it in 3, but all of those are just old cases with one more dose. In 6 that grew an oxide or a nitride, it grew no metal, but nothing else either. For 7 precursors, its temperatures of decomposition were a mean 219 K from the published ones (42% of the absolute temperature; +162 K with its sign), or 120 K (23%; +40 K) if their carbon can become graphite, against 85 K for guessing their median. Many of the published ones are only upper bounds, and one is disputed. On the old cases, which are no test of the changes, it grew the metal in 19 of the 24 that did (RPBE in 4, and rev-vdW-DF2 in 2 if every adsorbate crowds every other), and wrongly in 3 of the 11 that didn't. It was off by 78 K (16%; +58 K) in 18 lowest reported temperatures of growth, against 47 K for guessing, and by 267 K (50%; +255 K) in 8 of decomposition, or 126 K (24%; +37 K) with graphite, against 86 K. Temperatures outside 50 to 650 °C count as those ends, and without graphite 9 of the 15 precursors didn't decompose below 650 °C. Most of the processes that grew the metal burn the ligands of Ru, Rh or Ir, and none confirms the model's growth from a chloride, or of a silicide or an aluminide.", "Against the tabulated enthalpies of 26 whole reactions of 12 precursors (halides, carbonyls and RuO₄), for each molecule of precursor, the mean absolute error was 1.57 eV (47% of the mean size) in rev-vdW-DF2, 1.59 (47%) in r²SCAN+rVV10, 1.94 (57%) in optB88-vdW and 1.76 (52%) in RPBE. Every one was too far uphill in every method, so the methods' spread doesn't show this error. VASP repeated three of them in all but RPBE, and was a further 0.05 to 0.36 eV uphill (2% to 13% of the error). In rev-vdW-DF2, 93 differences between them of over 0.3 eV (5.1 on average) were 15% off, and 95% had the right sign. So rev-vdW-DF2 missed our pass mark (0.5 eV and 15%). For 3 that burn two precursors' ligands, the mean absolute error was 5.53 eV (8.9% of the mean size) in rev-vdW-DF2, 4.46 (7.1%) in r²SCAN+rVV10, 5.67 (9.1%) in optB88-vdW and 4.88 (7.8%) in RPBE. So rev-vdW-DF2 missed our pass mark (the same).", "Against 15 barriers of small molecules on Ru, Rh, Ir and NiAl, derived from measurements (three are those of functionals that match molecular beams, one of them RPBE), the mean absolute error was 0.41 eV (46% of the mean size) in rev-vdW-DF2, 0.50 (55%) in r²SCAN+rVV10, 0.35 (39%) in optB88-vdW and 0.16 (18%) in RPBE. On average rev-vdW-DF2 put the 7 from the gas 0.56 eV (77%) too low, the 5 splittings on the surface 0.29 eV (31%) too low and the 3 recombinations 0.28 eV (22%) too high. In rev-vdW-DF2, 29 differences between them of over 0.2 eV (0.87 on average) were 58% off, and 86% had the right sign. So rev-vdW-DF2 missed our pass mark (0.2 eV and 25%, with differences under 50% off and 85% right in sign). RPBE met it. Trends between faces are barely tested. No measured case had a halogen, a precursor or a large ligand, or was on Mo or a silicide.", "Against 9 binding energies of H, O and small molecules on Ru, Rh and Ir, derived from measurements, the mean absolute error was 0.33 eV (29% of the mean size) in rev-vdW-DF2, 0.49 (43%) in r²SCAN+rVV10, 0.33 (29%) in optB88-vdW and 0.29 (25%) in RPBE. In rev-vdW-DF2, all of them were too strong. RPBE's error is mostly that of NH₃ and two alkanes, which it binds too weakly or not at all. In rev-vdW-DF2, 7 differences between them of over 0.2 eV (0.61 on average) were 25% off, and 100% had the right sign. So rev-vdW-DF2 missed our pass mark (0.2 eV and 25%, with differences under 50% off and 85% right in sign). Trends between faces are barely tested. No measured case had a halogen, a precursor or a large ligand, or was on Mo or a compound."], "this_network": {"fragments": 32, "steps": {"with a saddle": 31, "with no saddle on their lowest proposed path": 1, "with an estimated top": 1, "dropped, since a fragment of theirs falls apart by itself": 1}, "layers": 9}, "how_steps_are_given": "Each functional's list is the reaction energy and the barrier (electronic, in eV), and log10 of the rate constant per second at 200, 300 and 400 °C. All are for the bare face, and count from reactants that lie apart, so crowding changes them. A rate is the constant times each reactant's coverage, and a landing's is for one site at its dose's pressure. The bonds and the prefactor are rev-vdW-DF2's, and the prefactor goes with the electronic barrier at 300 °C. The lists of fastest steps rank only scissions, chosen transfers and desorption, and not additions or most other reverse steps, which may be faster.", "cycle": {"simulation": "rev-vdW-DF2's at 400 °C", "outcome": "no growth of NiSi2", "route": "A closed route for one unit of film, which doesn't run at any useful rate. It's pieced together from the commonest steps in any of that simulation's cycles, with a preference for taking up a co-reactant and for ordinary by-products. On balance this route takes up no H2.", "net": {"reaction": "Ni(PF3)4(g) + 2 SiH4(g) → NiSi2(s) + 4 PF3(g) + 4 H2(g)", "electronic energy, and free energy at 200, 300 and 400 °C with each gas at 1 bar, in eV": {"rev-vdW-DF2": [0.47, -3.13, -3.8, -4.47], "r²SCAN+rVV10": [1.21, -2.39, -3.06, -3.73], "optB88-vdW": [0.78, -2.82, -3.49, -4.17], "RPBE": [0.5, -3.1, -3.78, -4.45]}, "agreement": "The functionals agree on the sign at 300 °C, where they differ by up to 0.74 eV, or 21% of its mean size.", "by_other_methods": {"about": "Enthalpy at 298 K, partly from measurement. The gases and the solid's free atoms are in each method, in Gaussians, with rev-vdW-DF2's vibrations. The atoms condense by their elements' measured enthalpies of sublimation (CRC Handbook, 2000), and a compound forms from its elements in rev-vdW-DF2. It has no spin–orbit coupling, whose lowering of a heavy atom would put deposition further downhill. No rate or simulation uses it. Against the tabulated enthalpies of 12 reductions of gaseous halides and oxides by H₂, the mean absolute error was 0.46 eV (20% of the mean size) in ωB97M-V, 0.55 (23%) in ωB97M(2) and 0.35 (15%) in CCSD(T). So ωB97M-V missed our pass mark (0.5 eV and 15%). On the 26 reactions by which the slabs' methods were checked, the mean absolute error was 0.72 eV (21% of the mean size) in ωB97M-V, 0.85 (25%) in ωB97M(2) and 0.32 (9.4%) in CCSD(T). On the 3 that burn ligands, the mean absolute error was 1.68 eV (2.7% of the mean size) in ωB97M-V, 1.68 (2.7%) in ωB97M(2) and 0.32 (2.1%) in CCSD(T) (on the 1 that gave a value). No scored case had Rh or Ir. The double hybrid ωB97M(2) can break down on Ni and Co complexes: it gives 4.0 eV for Ni(CO)4 → Ni + 4 CO, over twice CCSD(T)'s 1.9. No scored case had Co.", "enthalpy_at_25_°C_eV": {"CCSD(T)": 0.24, "ωB97M-V": -0.34, "ωB97M(2)": 2.32}}}, "doses": [{"dose": "Ni(PF3)4", "sum": "Ni(PF3)4(g) + 2 Si* → NiSi2(s) + 4 PF3(g)", "steps": [{"step": "Ni(PF3)4(g) → Ni(PF3)4*", "rev-vdW-DF2": [-0.49, 0.0, 3.6, 3.5, 3.0], "r²SCAN+rVV10": [-0.58, 0.0, 3.6, 3.6, 3.5], "optB88-vdW": [-0.68, 0.0, 3.6, 3.6, 3.5], "RPBE": [0.24, 0.24, -3.7, -3.0, -2.4]}, {"step": "Ni(PF3)4* → Ni(PF3)3* + PF3*", "note": "Its top isn't a converged saddle, but is held where a learned potential's was.", "rev-vdW-DF2": [-0.12, 1.3, -0.7, 1.7, 3.4], "r²SCAN+rVV10": [0.0, 1.5, -2.8, 0.0, 1.9], "optB88-vdW": [-0.1, 1.22, 0.2, 2.5, 4.0], "RPBE": [0.61, 1.7, -4.9, -1.8, 0.4], "log10_prefactor": 13.2}, {"step": "Ni(PF3)3* → Ni(PF3)2* + PF3*", "rev-vdW-DF2": [-0.01, 0.12, 11.3, 11.5, 11.7], "r²SCAN+rVV10": [0.16, 0.16, 11.2, 11.4, 11.6], "optB88-vdW": [-0.01, 0.11, 11.4, 11.6, 11.8], "RPBE": [-0.19, 0.19, 10.6, 10.9, 11.1], "bonds_at_the_saddle": "Ni–P 2.72 Å", "log10_prefactor": 12.6}, {"step": "Ni(PF3)2* → Ni(PF3)* + PF3*", "rev-vdW-DF2": [-0.03, 0.96, 2.5, 4.3, 5.5], "r²SCAN+rVV10": [0.11, 0.94, 2.7, 4.4, 5.6], "optB88-vdW": [0.02, 1.04, 1.6, 3.6, 4.9], "RPBE": [-0.13, 1.06, 1.5, 3.4, 4.8], "bonds_at_the_saddle": "Ni–P 2.41 Å", "log10_prefactor": 12.7}, {"step": "Ni(PF3)* → Ni* + PF3*", "rev-vdW-DF2": [1.06, 1.18, 1.4, 3.5, 5.1], "r²SCAN+rVV10": [1.3, 1.42, -1.2, 1.4, 3.3], "optB88-vdW": [1.0, 1.12, 2.0, 4.1, 5.5], "RPBE": [1.09, 1.09, 2.6, 4.7, 6.1], "bonds_at_the_saddle": "Ni–P 3.63 Å", "log10_prefactor": 13.9}, {"step": "PF3* → PF3(g)", "times": "4", "rev-vdW-DF2": [0.3, 0.3, 12.9, 13.1, 13.1], "r²SCAN+rVV10": [0.34, 0.34, 12.5, 12.9, 13.1], "optB88-vdW": [0.36, 0.36, 12.3, 12.7, 13.0], "RPBE": [-0.14, 0.0, 13.0, 13.1, 13.1], "log10_prefactor": 15.8}, {"step": "Ni* → Ni(s)", "reaction_energy_eV": {"rev-vdW-DF2": 0.28, "r²SCAN+rVV10": 0.28, "optB88-vdW": 0.23, "RPBE": 0.4}}, {"step": "Ni(s) + Si* → NiSi(s)", "reaction_energy_eV": {"rev-vdW-DF2": -1.08, "r²SCAN+rVV10": -1.17, "optB88-vdW": -0.95, "RPBE": -0.95}}, {"step": "NiSi(s) + Si* → NiSi2(s)", "reaction_energy_eV": {"rev-vdW-DF2": -0.1, "r²SCAN+rVV10": -0.3, "optB88-vdW": 0.01, "RPBE": -0.04}}]}, {"dose": "SiH4", "sum": "2 SiH4(g) → 4 H2(g) + 2 Si*", "steps": [{"step": "SiH4(g) → SiH4*", "times": "2", "rev-vdW-DF2": [-0.21, 0.0, 5.2, 5.1, 5.1], "r²SCAN+rVV10": [-0.2, 0.0, 5.2, 5.1, 5.1], "optB88-vdW": [-0.26, 0.0, 5.2, 5.1, 5.1], "RPBE": [0.09, 0.09, 3.0, 3.4, 3.7]}, {"step": "SiH4* → SiH3* + H*", "times": "2", "rev-vdW-DF2": [-0.73, 0.81, 3.7, 5.1, 6.1], "r²SCAN+rVV10": [-0.96, 0.76, 4.3, 5.5, 6.5], "optB88-vdW": [-0.71, 0.89, 2.9, 4.5, 5.5], "RPBE": [-0.6, 0.96, 2.2, 3.8, 5.0], "bonds_at_the_saddle": "Si–H 1.74 Å", "log10_prefactor": 12.3}, {"step": "SiH3* → SiH2* + H*", "times": "2", "rev-vdW-DF2": [0.04, 0.74, 4.7, 6.0, 6.9], "r²SCAN+rVV10": [-0.04, 0.82, 3.8, 5.2, 6.3], "optB88-vdW": [0.12, 0.84, 3.6, 5.1, 6.1], "RPBE": [0.11, 0.83, 3.7, 5.1, 6.2], "bonds_at_the_saddle": "Si–H 1.59 Å", "log10_prefactor": 12.5}, {"step": "SiH2* → SiH* + H*", "times": "2", "rev-vdW-DF2": [-0.1, 0.39, 9.5, 10.1, 10.5], "r²SCAN+rVV10": [-0.14, 0.42, 9.1, 9.8, 10.3], "optB88-vdW": [-0.12, 0.42, 9.2, 9.9, 10.3], "RPBE": [-0.13, 0.37, 9.7, 10.3, 10.7], "bonds_at_the_saddle": "Si–H 1.98 Å", "log10_prefactor": 13.5}, {"step": "SiH* → Si* + H*", "times": "2", "note": "Its lowest proposed path only rose, with no saddle, so the barrier is a lower bound for that path.", "rev-vdW-DF2": [-0.28, 0.14, 11.8, 12.0, 12.2], "r²SCAN+rVV10": [-0.3, 0.19, 11.3, 11.6, 11.8], "optB88-vdW": [-0.32, 0.14, 11.8, 12.0, 12.2], "RPBE": [-0.33, 0.14, 11.8, 12.0, 12.1], "log10_prefactor": 13.2}, {"step": "2 H* → H2*", "times": "4", "rev-vdW-DF2": [0.52, 1.32, 0.0, 2.3, 3.9], "r²SCAN+rVV10": [0.79, 1.58, -2.8, 0.0, 1.9], "optB88-vdW": [0.54, 1.36, -0.5, 1.9, 3.5], "RPBE": [0.45, 1.36, -0.5, 1.9, 3.5], "bonds_at_the_saddle": "H–H 1.08 Å", "log10_prefactor": 13.9}, {"step": "H2* → H2(g)", "times": "4", "rev-vdW-DF2": [0.05, 0.05, 11.3, 11.2, 11.1], "r²SCAN+rVV10": [0.04, 0.04, 11.4, 11.3, 11.2], "optB88-vdW": [0.06, 0.06, 11.1, 11.1, 11.0], "RPBE": [-0.02, 0.0, 12.0, 11.8, 11.6], "log10_prefactor": 11.6}]}]}, "competing_reactions": {"fastest_steps_of_each_reactant_and_ligand": {"Ni(PF3)4*": [{"step": "Ni(PF3)4* → Ni(PF3)4(g)", "rev-vdW-DF2": [0.49, 0.49, 12.5, 13.1, 13.1], "r²SCAN+rVV10": [0.58, 0.58, 11.6, 12.4, 13.0], "optB88-vdW": [0.68, 0.68, 10.4, 11.5, 12.2], "RPBE": [-0.24, 0.0, 13.0, 13.1, 13.1], "log10_prefactor": 17.4}, {"step": "Ni(PF3)4* → Ni(PF3)3* + PF3*", "values": "as above"}], "SiH4*": [{"step": "SiH4* → SiH4(g)", "rev-vdW-DF2": [0.21, 0.21, 12.0, 12.1, 12.2], "r²SCAN+rVV10": [0.2, 0.2, 12.0, 12.2, 12.3], "optB88-vdW": [0.26, 0.26, 11.4, 11.7, 11.9], "RPBE": [-0.09, 0.0, 13.0, 13.1, 13.1], "log10_prefactor": 14.0}, {"step": "SiH4* → SiH3* + H*", "values": "as above"}], "H2*": [{"step": "H2* → H2(g)", "values": "as above"}, {"step": "H2* → 2 H*", "rev-vdW-DF2": [-0.52, 0.8, 1.8, 3.0, 3.9], "r²SCAN+rVV10": [-0.79, 0.79, 1.9, 3.2, 4.0], "optB88-vdW": [-0.54, 0.83, 1.5, 2.8, 3.7], "RPBE": [-0.45, 0.91, 0.6, 2.1, 3.1], "bonds_at_the_saddle": "H–H 1.08 Å", "log10_prefactor": 10.1}], "PF3*": [{"step": "PF3* → PF3(g)", "values": "as above"}, {"step": "PF3* → PF2* + F*", "rev-vdW-DF2": [-0.93, 0.73, 4.8, 6.1, 7.1], "r²SCAN+rVV10": [-1.08, 0.81, 3.9, 5.4, 6.5], "optB88-vdW": [-0.98, 0.77, 4.4, 5.8, 6.8], "RPBE": [-0.94, 0.86, 3.4, 4.9, 6.1], "bonds_at_the_saddle": "P–F 1.94 Å", "log10_prefactor": 12.5}]}, "the_precursor_alone": {"about": "One dose and purge of the precursor on the clean face at 400 °C, in rev-vdW-DF2's simulation.", "gases_given_off_less_taken_up_per_nm2": {}, "left_on_each_nm2": {"Si*": 1.6}}, "by_thermodynamics": {"about": "Each reactant's most favourable overall reaction by itself or with the film, whatever its rate, among the calculated solids and this network's gases, by rev-vdW-DF2's free energy at 300 °C.", "Ni(PF3)4": {"reaction": "8 NiSi2(s) + Ni(PF3)4(g) → 9 NiSi(s) + 4 SiP(s) + 3 SiF4(g)", "electronic energy, and free energy at 200, 300 and 400 °C with each gas at 1 bar, in eV": {"rev-vdW-DF2": [-10.32, -11.58, -11.81, -12.04], "r²SCAN+rVV10": [-9.83, -11.09, -11.32, -11.55], "optB88-vdW": [-11.24, -12.51, -12.74, -12.97], "RPBE": [-9.81, -11.08, -11.31, -11.54]}, "agreement": "The functionals agree on the sign at 300 °C, where they differ by up to 1.43 eV, or 12% of its mean size."}, "SiH4": {"reaction": "SiH4(g) → Si(s) + 2 H2(g)", "electronic energy, and free energy at 200, 300 and 400 °C with each gas at 1 bar, in eV": {"rev-vdW-DF2": [-0.24, -0.74, -0.84, -0.94], "r²SCAN+rVV10": [-0.18, -0.69, -0.78, -0.88], "optB88-vdW": [-0.2, -0.7, -0.8, -0.9], "RPBE": [0.0, -0.51, -0.6, -0.7]}, "agreement": "The functionals agree on the sign at 300 °C, where they differ by up to 0.24 eV, or 32% of its mean size."}, "H2": "none"}, "decomposition_in_the_gas": {"method": "Single points in Gaussian bases in our DFT code, on PBE0-D3(BJ) structures, for the single steps that a search with the learned potential OrbMol-v2 found likeliest. Saddles have transition-state theory's rates, and bonds that break without one a ceiling, from rejoining at every collision. The rates are for 10 Pa of the vapour in 100 Pa of N2, and are forward ones alone, so less is lost where the products rejoin. Surfaces, chains and routes of several steps aren't counted, and can be far faster. Against 5 measured rates of silanes' and aluminium alkyls' eliminations at high pressure, the rates were off by a mean factor of 18.1 in ωB97M-V, 19.8 in PBE0-D3(BJ) and 86.0 in r²SCAN-D4. As free-energy barriers, in ωB97M-V, 8 differences between them of over 0.2 eV (0.68 on average) were 29% off, and 100% had the right sign. So ωB97M-V missed our pass mark (tenfold, with differences under 50% off and 85% right in sign). No transition metal's rate was checked, nor the slowing at low pressure. These rates aren't in the simulation.", "Ni(PF3)4": {"fastest_at_400_°C": "Ni(PF3)4 → Ni(PF3)3 + PF3", "log10 of a ceiling on the calculated channels' forward rate per second at 200, 300 and 400 °C": {"ωB97M-V": [4.4, 6.3, 6.7], "PBE0-D3(BJ)": [3.4, 6.0, 6.6], "r²SCAN-D4": [0.8, 4.1, 6.1], "ωB97M(2)": [-0.8, 2.8, 5.3], "CCSD(T)": [2.4, 5.4, 6.5]}}, "SiH4": {"fastest_at_400_°C": "SiH4 → SiH2 + H2", "doubts": ["This molecule is one of the check's. At 837 °C and high pressure, ωB97M-V's rate for single molecules is 7.4 times too slow."], "log10 of the calculated channels' forward rate per second at 200, 300 and 400 °C": {"ωB97M-V": [-13.9, -9.4, -6.3], "PBE0-D3(BJ)": [-14.8, -10.2, -6.9], "r²SCAN-D4": [-15.2, -10.5, -7.2], "ωB97M(2)": [-14.9, -10.2, -7.0], "CCSD(T)": [-14.4, -9.8, -6.7]}}, "H2": {"fastest_at_400_°C": "H2 → 2 H", "log10 of a ceiling on the calculated channels' forward rate per second at 200, 300 and 400 °C": {"ωB97M-V": [-39.8, -31.6, -25.8], "PBE0-D3(BJ)": [-38.0, -30.1, -24.5], "r²SCAN-D4": [-39.4, -31.3, -25.6], "ωB97M(2)": [-39.8, -31.6, -25.8], "CCSD(T)": [-40.2, -31.9, -26.1]}}}}, "simulated_growth": {"about": "Simulated every 25 °C. Growth is the metal's atoms a nm² in the last cycle, and counts from 0.15. It's unlimited, as in chemical vapour deposition, if it's over 30 or if a dose of the precursor by itself still deposits over a quarter as much after 200 to 1,900 s of it, on the shared steps, which lack any traps or routes that this cycle's add. That deposit may then still be changing, by tenfold or more. What one reactant deposits otherwise is named at about that share, and etching is a net loss of the metal. Such rates assume an endless supply of gas. Self-limited growth needn't be saturated, since the cycle may clear the residues that stop a reactant by itself. A window is where growth is self-limited, the metal's share of the deposit is within 9 at.% of the film's, the precursor doesn't go on depositing with its residues, and no foreign solid is named. One is named only if it's favoured at the end of every dose (in unlimited growth, of the precursor's), among the elements and the incomplete set of compounds, nearly all binary, that were calculated. The face also has to hold over one atom a nm² of each of its foreign elements, even if only in whole ligands, so a solid may be favoured within a window too. Of several, the one that gains most for each of its atoms is named, though another may be more stable. All four functionals put every checked deposition from a halide, a carbonyl or RuO4 too far uphill, by about half of its enthalpy's mean size, so a lack of growth, or etching, may be false even where they agree.", "rev-vdW-DF2": {"outcomes": {"50 to 650 °C": "no growth of NiSi2"}, "°C": [100, 150, 200, 250, 300, 350, 400], "Ni in a cycle": [0, 0, 0, 0, 0, 0, 0], "Si in a cycle": [0, 0, 0, 0, 0, 0, 0], "Ni from the precursor alone": [0, 0, 0, 0, 0, 0, 0], "still_changing_in_the_last_cycle": "150 °C", "at_400_°C_where_the_cycles_give_no_growth": {"left_on_each_nm2": {"Si*": 16}, "most_limiting_step": "Ni(PF3)4* → Ni(PF3)3* + PF3*, in the dose and purge of Ni(PF3)4. Its barrier on the bare face is 1.30 eV. Made ten times faster both ways, it raises the growth a few cycles later from 5.6e-06 to 5.6e-05, the most of 10 tried that pile up no residue. Over the last 20 of 200 more cycles the mean growth is 5.6e-05 with that haste, and 5.6e-06 without."}}, "r²SCAN+rVV10": {"outcomes": {"50 to 650 °C": "no growth of NiSi2"}, "°C": [100, 150, 200, 250, 300, 350, 400], "Ni in a cycle": [0, 0, 0, 0, 0, 0, 0], "Si in a cycle": [0, 0, 0, 0, 0, 0, 0], "Ni from the precursor alone": [0, 0, 0, 0, 0, 0, 0], "at_400_°C_where_the_cycles_give_no_growth": {"left_on_each_nm2": {"Si*": 16}, "most_limiting_step": "Ni(PF3)4* → Ni(PF3)3* + PF3*, in the dose and purge of Ni(PF3)4. Its barrier on the bare face is 1.50 eV. Made ten times faster both ways, it raises the growth a few cycles later from 8.2e-07 to 8.2e-06, the most of 9 tried that pile up no residue. Over the last 20 of 200 more cycles the mean growth is 8.2e-06 with that haste, and 8.2e-07 without."}}, "optB88-vdW": {"outcomes": {"50 to 650 °C": "no growth of NiSi2"}, "°C": [100, 150, 200, 250, 300, 350, 400], "Ni in a cycle": [0, 0, 0, 0, 0, 0, 0], "Si in a cycle": [0, 0, 0.0091, 0, 0, 0, 0], "Ni from the precursor alone": [0, 0, 0, 0, 0, 0, 0], "at_400_°C_where_the_cycles_give_no_growth": {"left_on_each_nm2": {"Si*": 16}, "most_limiting_step": "Ni(PF3)4* → Ni(PF3)3* + PF3*, in the dose and purge of Ni(PF3)4. Its barrier on the bare face is 1.22 eV. Made ten times faster both ways, it raises the growth a few cycles later from 0.00069 to 0.0069, the most of 9 tried that pile up no residue. Over the last 20 of 200 more cycles the mean growth is 0.0069 with that haste, and 0.00069 without."}}, "RPBE": {"outcomes": {"50 to 650 °C": "no growth of NiSi2"}, "°C": [100, 150, 200, 250, 300, 350, 400], "Ni in a cycle": [0, 0, 0, 0, 0, 0, 0], "Si in a cycle": [0, 0, 0, 0, 0, 0, 0], "Ni from the precursor alone": [0, 0, 0, 0, 0, 0, 0], "still_changing_in_the_last_cycle": "525 and 650 °C", "at_400_°C_where_the_cycles_give_no_growth": {"left_on_each_nm2": {"Si*": 1.5}, "most_limiting_step": "SiH4* → SiH3* + H*, in the dose and purge of SiH4. Its barrier on the bare face is 0.96 eV. Made ten times faster both ways, it raises the growth a few cycles later from 5e-07 to 5.4e-06, the most of 4 tried that pile up no residue. Over the last 20 of 200 more cycles the mean growth is 8.9e-06 with that haste, and 6.4e-07 without."}}, "rev-vdW-DF2, if every adsorbate crowds every other": {"50 to 650 °C": "no growth of NiSi2"}}, "one_simulated_cycle": {"about": "Cycle 100 of rev-vdW-DF2's simulation at 400 °C, on each nm². Only the largest amounts are given.", "doses": [{"dose": "Ni(PF3)4", "gases_given_off_less_taken_up": {}, "left_after_its_purge": {"Si*": 16}, "change_in_solids": {}}, {"dose": "SiH4", "gases_given_off_less_taken_up": {}, "left_after_its_purge": {"Si*": 16}, "change_in_solids": {}}, {"dose": "H2", "gases_given_off_less_taken_up": {}, "left_after_its_purge": {"Si*": 16}, "change_in_solids": {}}]}, "simulated_window_up_to_400_°C": {"rev-vdW-DF2": "none", "r²SCAN+rVV10": "none", "optB88-vdW": "none", "RPBE": "none", "agreement": "No functional has one.", "rev-vdW-DF2, if every adsorbate crowds every other": "none"}}